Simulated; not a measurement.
{"formula": "Zr3TaRu4", "space_group": "Pmmm", "property": "plasma frequency and Fermi velocity", "method": {"name": "r²SCAN", "program": "The DFT code and BoltzTraP2 26.3.1", "known_error": "In our tests on 28 metals, its plasma frequencies missed the measured ones by 13% in the median and were mostly too high, most of all in the magnets Fe and FeSn, at 1.7 and 2.6 times the measured."}, "notes": ["BoltzTraP2 interpolated the bands from 1690 irreducible k-points. The sums over the Fermi surface are at 300 K, without spin–orbit coupling. The plasma frequency is Drude's, unscreened. All electrons are taken to have one mean free path λ, which isn't calculated. Correlations that make electrons heavier are left out."], "values": {"plasma_frequency_eV": 4.55, "rms_fermi_velocity_1e5_m_per_s": 5.31, "resistivity_times_mean_free_path_1e-16_ohm_m2": 14.1, "lowest_plasma_frequency_eV": 3.96, "highest_plasma_frequency_eV": 4.89, "resistivity_times_mean_free_path_along_best_axis_1e-16_ohm_m2": 12.6, "resistivity_times_mean_free_path_along_worst_axis_1e-16_ohm_m2": 18.0}, "structure": {"cell": {"a": 3.227, "b": 4.576, "c": 9.141}, "sites": [["Zr", "1a", 0, 0, 0], ["Zr", "2r", 0, 0.5, 0.2529], ["Ta", "1c", 0, 0, 0.5], ["Ru", "1f", 0.5, 0.5, 0], ["Ru", "1h", 0.5, 0.5, 0.5], ["Ru", "2s", 0.5, 0, 0.2593]], "relaxed_in": "r²SCAN", "starting_structure": "a calculated one from the Alexandria database"}, "ground_state": {"method": "r²SCAN", "program": "dft", "energy_above_hull_meV_per_atom": 22, "magnetic_order": "none"}, "notes_on_the_results": {"notes": ["The plasma frequency is 4.89 eV along a, 4.74 along b and 3.96 along c, with a root mean square of 4.55. On their own k-mesh, these sums have 0.47 states per eV and atom at the Fermi level.", "The resistivity times λ is 12.6 × 10⁻¹⁶ Ω m² along a, 13.0 along b and 18.0 along c, with a harmonic mean of 14.1."]}, "run_times": {"this_property": ["r²SCAN single point with band energies (8 atoms, 324 k-points, bands at 112 k-points): 32 s on 4 vCPUs (Intel Xeon).", "r²SCAN single point with band energies, 7 runs (8 atoms, 324 k-points): from 9 s to 24 s (both of those: bands at 320 k-points) on 16 vCPUs, summing to 98 s.", "BoltzTraP2, band interpolation and Boltzmann transport, 4 runs (8 atoms, 12 bands): from 10 s (112 irreducible k-points) to 22 s (1,690 irreducible k-points) on 4 vCPUs, summing to 52 s.", "Together these used 32 vCPU-minutes."]}}